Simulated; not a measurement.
{"material": "amorphous SiO₂/largely crystalline HfO₂ with an oxide layer of 50% Sc and 50% Ta, at 10.9×10¹⁴ cations/cm²", "family": "thinner and thicker dipole layers between amorphous silica and largely crystalline hafnia", "design": {"dopant": "Ta", "codopant": "Sc", "share": 50, "cations": 12}, "added_cations_1e14_per_cm2": {"Sc": 5.44, "Ta": 5.44}, "method": "Learned potentials made this structure. NEP89 quenched the two films, and PET-MAD relaxed them, and then, with every mass set to 25 u, melted the middle of the stack at 5000 K, held it at 3200 K for 4.5 ps, cooled it to 1400 K in 9 ps and then to 100 K, and relaxed it. r²SCAN at 500 eV (PAW, Γ point, dipole correction) then relaxed it for up to 12 steps, towards 0.12 eV/Å. Atoms tagged 0 stayed where the potentials put them, and those tagged 2 moved as one body. The undoped stacks' and crystalline oxides' values were calculated beforehand in the DFT code, with the same PAW files. A threshold shift is the vacuum step of a blank, which is the same stack with a layer of HfO₂, less this stack's. The blank's layer has as many cations as this one. What HSE06 adds to the blank is taken from a blank with eight. No cell was tested for whether bonds still join the silica to the hafnia.", "check_against_measurements": "At this dose the method failed its check. With La, Al and Y, mean shifts from the blank were 0.37 V off, where predicting no shift gives 0.29, though the three came out in the measured order. From the stack with no layer, which wasn't the check's zero, they were 0.20 V off. The measured values were interpolated or scaled from other doses, and the other elements and quantities are unchecked at this one. Measured with Sc alone, in other stacks: −0.05 V for a whole film of its oxide, with fixed charge taken out (Adachi et al., ECS Transactions 11(4), 157, 2007). Measured with Ta alone, in other stacks: about +0.1 V from a cap of unknown dose (Sato et al., VLSI Symposium 2008).", "limits": "There is no silicon channel, gate metal or fixed charge, and the layer was put at the interface by hand. The potentials have no explicit long-range electrostatics. PET-MAD's energies favour large dipoles more than r²SCAN's do, so it probably exaggerates differences between layers. The slab's free faces can set its gap. The melt's height is fixed by an assumed volume for each oxide, which the added thickness mostly repeats.", "note": "This is one small glass. Its step scatters from glass to glass by 0.6 to 1.2 V, depending on the layer, so only the mean of many is a prediction. A state's shares are as the DFT code divides it among the atoms, and another division would give other shares.", "zero_of_the_shifts": "The blank only adds HfO₂ to HfO₂, which should shift nothing, yet its vacuum step lies 0.41 ± 0.05 V from that of the stack with no layer, for an unknown cause. So the zero of these shifts is unsure by about that much, and those from the blank were mostly more negative than the measured ones. This layer's mean shift is negative from the blank and positive from the stack with no layer, so the calculation doesn't show which way it moves a threshold.", "threshold_shift_of_all_cells_V": {"mean": -0.111, "standard_error": 0.075, "cells": 128, "mean_from_the_stack_with_no_layer": 0.299}, "r2SCAN": {"vacuum_step_hafnia_less_silica_eV": -0.742, "slab_gap_eV": 3.618, "highest_filled_state_shares": {"O": 0.95, "Si": 0.0, "Hf": 0.05, "Ta": 0.0, "Sc": 0.0}, "lowest_empty_state_shares": {"O": 0.5, "Si": 0.4, "Hf": 0.01, "Ta": 0.02, "Sc": 0.07}, "threshold_shift_V": -0.972, "largest_force_left_eV_per_angstrom": 1.508, "dopants": {"Sc": {"effective_coordination_number": 5.06, "oxygen_bond_angstrom": 2.089, "share_of_its_oxygens_on_Si": 0.12, "share_of_its_oxygens_on_Hf": 0.71}, "Ta": {"effective_coordination_number": 5.35, "oxygen_bond_angstrom": 1.963, "share_of_its_oxygens_on_Si": 0.24, "share_of_its_oxygens_on_Hf": 0.44}}, "Si_O_Si_bridges": 43, "oxygens_on_one_Si": 9, "O_O_bonds": 0}, "structure_from_the_learned_potentials": {"cell_angstrom": [10.5, 10.5, 30.0], "elements": "O Si Si O O Si Si O O Si O O O O O O Si Si O O O O O Si O O O O O Si O O Si Si Si O O O O O Si O Si O O Si O Si O O O O O O Si Si Si O Si O Si O O O O O Si Si Si O O O O O O O Hf O O Hf Hf O Hf O Hf O O Hf O O O Hf O O Hf O Hf O O Hf O O O O Hf O O O Hf Hf O O O Hf O Hf O Hf O O O Hf O Hf O Hf O O O Hf O O Hf O O Hf O Hf O O O Hf O O O Ta O O O Sc Sc O O Sc O Ta O Ta O Sc O Ta O O O O Ta O O O O O O O O O Ta Sc O Sc", "tags": "011101101001001000001100111100000101100011010011010001100011010011011000122121121211212112122221111211222212211222212111211221121211122122112122111111111111111111111111111111111111", "positions_angstrom": [[3.617, 1.126, 7.274], [0.07, 2.669, 14.01], [7.103, 1.476, 10.584], [7.098, 0.398, 9.336], [2.63, 7.328, 5.447], [6.133, 5.382, 11.221], [0.602, 4.223, 11.477], [6.095, 4.151, 5.684], [6.428, 5.135, 12.752], [1.507, 3.139, 6.07], [9.418, 0.23, 5.901], [1.862, 8.157, 9.914], [2.141, 4.634, 5.831], [0.182, 6.115, 5.893], [6.294, 2.771, 9.982], [10.441, 2.784, 5.738], [6.279, 2.517, 5.875], [1.749, 6.162, 6.223], [7.219, 9.412, 6.753], [8.988, 1.961, 7.824], [1.926, 10.212, 11.667], [1.227, 3.47, 14.738], [2.459, 2.173, 5.173], [8.832, 9.543, 6.854], [4.726, 4.495, 10.813], [4.154, 9.03, 10.474], [9.18, 7.361, 11.142], [2.83, 7.908, 12.454], [9.32, 8.074, 6.458], [2.61, 7.685, 8.543], [4.846, 8.746, 6.214], [6.202, 2.205, 7.474], [6.778, 5.261, 6.675], [9.125, 8.099, 12.634], [9.443, 6.507, 6.829], [8.795, 1.607, 10.406], [6.537, 1.142, 12.018], [1.699, 2.822, 7.665], [9.465, 6.393, 8.461], [7.808, 2.2, 5.423], [0.963, 10.248, 13.006], [5.637, 6.906, 10.966], [3.26, 8.761, 5.991], [10.335, 5.12, 10.464], [5.09, 1.649, 5.158], [9.194, 1.832, 6.199], [3.06, 2.126, 9.96], [2.673, 8.86, 11.157], [9.324, 9.931, 8.352], [7.624, 5.381, 10.409], [3.969, 6.852, 8.857], [2.619, 8.9, 7.468], [6.53, 4.688, 8.175], [0.465, 1.233, 13.379], [3.625, 3.276, 11.059], [3.077, 2.262, 8.301], [6.088, 8.315, 7.12], [6.265, 6.781, 6.63], [9.044, 6.125, 10.068], [10.255, 3.561, 12.604], [3.602, 1.123, 5.643], [2.161, 4.071, 11.371], [8.343, 5.433, 6.33], [1.749, 6.509, 7.831], [7.582, 8.687, 12.908], [9.416, 7.234, 13.943], [5.746, 3.326, 8.552], [8.654, 0.811, 8.948], [4.961, 7.771, 9.821], [5.972, 8.356, 8.753], [3.092, 10.142, 5.14], [4.138, 3.494, 8.401], [6.808, 2.534, 21.194], [0.348, 7.732, 22.836], [0.397, 9.483, 24.791], [4.822, 9.93, 13.327], [1.763, 9.481, 23.316], [4.246, 9.607, 20.692], [3.753, 0.541, 18.463], [7.011, 2.474, 23.334], [7.848, 5.873, 19.465], [5.6, 0.729, 22.846], [4.855, 3.866, 17.231], [4.264, 2.312, 20.719], [9.603, 4.225, 24.426], [2.783, 5.922, 17.445], [8.455, 9.479, 24.856], [2.779, 5.907, 19.474], [0.374, 5.627, 16.384], [8.123, 4.224, 23.048], [6.46, 2.794, 14.302], [7.011, 5.975, 23.334], [3.198, 9.479, 24.85], [8.457, 5.978, 24.856], [1.762, 2.48, 23.313], [9.367, 2.423, 20.833], [5.349, 4.139, 20.762], [4.275, 6.015, 20.864], [1.944, 9.422, 17.314], [7.015, 9.476, 23.33], [6.668, 9.454, 21.25], [9.568, 9.389, 20.582], [5.641, 2.474, 24.807], [5.596, 4.224, 22.848], [1.761, 5.981, 23.316], [2.877, 7.732, 23.032], [6.713, 4.089, 19.165], [8.126, 7.726, 23.043], [9.601, 7.727, 24.426], [0.165, 4.202, 20.685], [6.748, 5.923, 21.203], [5.597, 7.72, 22.847], [8.456, 2.474, 24.86], [9.604, 0.728, 24.425], [5.642, 5.973, 24.807], [5.41, 7.832, 20.689], [0.346, 4.23, 22.835], [2.709, 9.469, 19.338], [4.197, 9.164, 15.875], [4.07, 4.22, 19.122], [0.399, 2.48, 24.792], [9.268, 4.594, 16.875], [9.392, 0.947, 18.84], [4.344, 4.228, 24.428], [5.641, 9.477, 24.797], [0.147, 7.791, 20.793], [1.481, 5.936, 21.188], [2.88, 0.729, 23.03], [6.754, 1.082, 19.155], [4.345, 7.728, 24.428], [4.011, 7.803, 18.946], [5.721, 5.714, 16.946], [0.024, 0.66, 20.699], [2.876, 4.233, 23.032], [0.397, 5.978, 24.793], [5.566, 0.682, 20.726], [0.351, 0.734, 22.834], [4.346, 0.727, 24.427], [1.508, 4.23, 19.243], [1.419, 2.455, 21.119], [8.128, 0.727, 23.04], [3.016, 0.668, 16.548], [3.199, 2.48, 24.843], [3.199, 5.982, 24.848], [9.251, 4.21, 19.077], [3.302, 8.314, 14.319], [8.82, 0.402, 16.337], [10.163, 9.355, 12.616], [3.989, 1.362, 14.929], [6.145, 4.994, 14.642], [2.722, 2.471, 19.348], [1.883, 9.694, 14.25], [10.084, 8.609, 16.843], [8.776, 7.317, 15.829], [8.394, 2.76, 17.346], [8.057, 2.406, 19.355], [0.981, 1.077, 16.366], [10.386, 10.489, 17.366], [8.022, 5.23, 15.476], [1.364, 7.411, 17.002], [8.664, 6.337, 17.684], [5.241, 1.451, 13.554], [9.45, 6.169, 20.649], [1.268, 0.575, 19.103], [9.178, 2.683, 14.858], [4.263, 4.401, 15.345], [7.61, 1.829, 15.752], [6.964, 8.244, 15.868], [1.378, 7.607, 19.149], [5.098, 7.419, 14.124], [2.356, 6.97, 15.137], [6.067, 2.368, 16.771], [6.674, 0.345, 14.796], [6.586, 7.484, 19.053], [3.066, 2.75, 17.207], [4.101, 2.454, 12.359], [6.261, 8.974, 14.205], [2.295, 4.754, 15.782], [1.58, 9.461, 21.146], [5.412, 7.563, 17.327]]}, "structure_after_r2SCAN": {"cell_angstrom": [10.5, 10.5, 30.0], "elements": "O Si Si O O Si Si O O Si O O O O O O Si Si O O O O O Si O O O O O Si O O Si Si Si O O O O O Si O Si O O Si O Si O O O O O O Si Si Si O Si O Si O O O O O Si Si Si O O O O O O O Hf O O Hf Hf O Hf O Hf O O Hf O O O Hf O O Hf O Hf O O Hf O O O O Hf O O O Hf Hf O O O Hf O Hf O Hf O O O Hf O Hf O Hf O O O Hf O O Hf O O Hf O Hf O O O Hf O O O Ta O O O Sc Sc O O Sc O Ta O Ta O Sc O Ta O O O O Ta O O O O O O O O O Ta Sc O Sc", "tags": "011101101001001000001100111100000101100011010011010001100011010011011000122121121211212112122221111211222212211222212111211221121211122122112122111111111111111111111111111111111111", "positions_angstrom": [[3.617, 1.126, 7.274], [-0.079, 2.398, 13.938], [7.058, 1.396, 10.525], [7.071, 0.392, 9.223], [2.63, 7.328, 5.447], [6.149, 5.287, 11.203], [0.576, 4.077, 11.433], [6.095, 4.151, 5.684], [6.486, 4.969, 12.702], [1.507, 3.139, 6.07], [9.418, 0.23, 5.901], [1.837, 8.151, 9.882], [2.141, 4.634, 5.831], [0.182, 6.115, 5.893], [6.297, 2.744, 9.974], [10.441, 2.784, 5.738], [6.279, 2.517, 5.875], [1.749, 6.162, 6.223], [7.219, 9.412, 6.753], [8.988, 1.961, 7.824], [1.996, 10.111, 11.673], [0.795, 3.251, 15.033], [2.459, 2.173, 5.173], [8.832, 9.543, 6.854], [4.702, 4.418, 10.84], [4.171, 8.971, 10.465], [9.246, 7.282, 11.054], [2.811, 7.709, 12.332], [9.32, 8.074, 6.458], [2.61, 7.685, 8.543], [4.846, 8.746, 6.214], [6.202, 2.205, 7.474], [6.778, 5.261, 6.675], [9.219, 7.899, 12.579], [9.443, 6.507, 6.829], [8.751, 1.535, 10.406], [6.456, 0.906, 11.886], [1.699, 2.822, 7.665], [9.465, 6.393, 8.461], [7.808, 2.2, 5.423], [1.056, 10.058, 13.011], [5.663, 6.813, 10.926], [3.26, 8.761, 5.991], [10.301, 4.968, 10.421], [5.09, 1.649, 5.158], [9.194, 1.832, 6.199], [3.039, 2.083, 9.937], [2.695, 8.764, 11.121], [9.324, 9.931, 8.352], [7.637, 5.301, 10.379], [3.969, 6.852, 8.857], [2.619, 8.9, 7.468], [6.53, 4.688, 8.175], [0.556, 1.048, 13.324], [3.616, 3.19, 11.069], [3.077, 2.262, 8.301], [6.088, 8.315, 7.12], [6.265, 6.781, 6.63], [9.051, 6.035, 10.032], [10.277, 3.363, 12.556], [3.602, 1.123, 5.643], [2.143, 3.976, 11.408], [8.343, 5.433, 6.33], [1.749, 6.509, 7.831], [7.689, 8.477, 12.889], [9.538, 6.874, 13.75], [5.746, 3.326, 8.552], [8.639, 0.798, 8.925], [4.987, 7.723, 9.817], [5.972, 8.356, 8.753], [3.092, 10.142, 5.14], [4.138, 3.494, 8.401], [6.876, 1.951, 20.969], [0.417, 7.173, 22.608], [0.465, 8.924, 24.563], [4.838, 9.615, 13.182], [1.831, 8.923, 23.088], [4.308, 9.008, 20.495], [3.839, 0.016, 18.391], [7.08, 1.916, 23.107], [7.971, 5.345, 19.299], [5.669, 0.171, 22.618], [4.481, 3.501, 16.873], [4.357, 1.811, 20.546], [9.672, 3.667, 24.199], [2.748, 5.224, 17.147], [8.524, 8.92, 24.628], [2.85, 5.366, 19.255], [0.24, 5.57, 16.08], [8.191, 3.666, 22.82], [6.37, 2.456, 14.163], [7.08, 5.417, 23.106], [3.267, 8.921, 24.623], [8.526, 5.42, 24.628], [1.831, 1.922, 23.086], [9.42, 1.937, 20.669], [5.42, 3.626, 20.544], [4.324, 5.474, 20.663], [2.197, 8.87, 17.095], [7.083, 8.918, 23.102], [6.733, 8.919, 21.0], [9.638, 8.85, 20.316], [5.71, 1.916, 24.579], [5.664, 3.666, 22.62], [1.83, 5.423, 23.088], [2.946, 7.173, 22.804], [6.878, 3.612, 19.083], [8.195, 7.168, 22.815], [9.67, 7.169, 24.198], [0.244, 3.67, 20.466], [6.809, 5.421, 21.004], [5.666, 7.162, 22.62], [8.525, 1.916, 24.632], [9.672, 0.169, 24.197], [5.711, 5.414, 24.579], [5.49, 7.269, 20.488], [0.415, 3.671, 22.607], [2.786, 8.922, 19.135], [4.42, 8.838, 15.682], [4.17, 3.73, 18.89], [0.467, 1.922, 24.564], [9.41, 4.113, 16.642], [9.413, 0.522, 18.686], [4.413, 3.67, 24.201], [5.71, 8.918, 24.569], [0.227, 7.272, 20.58], [1.582, 5.403, 20.958], [2.948, 0.17, 22.802], [6.8, 0.579, 18.89], [4.413, 7.169, 24.201], [4.069, 7.216, 18.686], [5.641, 5.275, 16.579], [0.068, 0.14, 20.479], [2.944, 3.675, 22.804], [0.466, 5.42, 24.565], [5.606, 0.12, 20.459], [0.419, 0.176, 22.606], [4.415, 0.169, 24.199], [1.623, 3.675, 19.073], [1.481, 1.86, 20.891], [8.197, 0.168, 22.812], [3.022, 0.177, 16.41], [3.268, 1.921, 24.615], [3.268, 5.423, 24.62], [9.408, 3.702, 18.835], [3.412, 8.068, 14.164], [8.724, 0.017, 16.202], [10.266, 9.144, 12.665], [3.918, 1.02, 14.798], [6.176, 4.564, 14.558], [2.81, 1.911, 19.21], [2.022, 9.495, 14.214], [10.121, 8.203, 16.727], [8.94, 6.792, 15.65], [8.352, 2.357, 17.174], [8.068, 1.936, 19.218], [0.964, 0.555, 16.185], [10.268, 10.086, 17.17], [8.118, 4.755, 15.288], [1.393, 7.059, 16.856], [8.66, 5.779, 17.488], [5.146, 1.117, 13.416], [9.563, 5.618, 20.483], [1.27, -0.037, 18.858], [8.941, 2.218, 14.594], [4.061, 4.033, 14.946], [7.474, 1.508, 15.647], [7.064, 7.779, 15.693], [1.448, 7.055, 18.927], [5.125, 7.136, 13.882], [2.409, 6.736, 14.968], [5.929, 2.201, 16.609], [6.57, 0.022, 14.727], [6.667, 6.926, 18.855], [3.008, 2.1, 17.126], [4.06, 2.269, 12.306], [6.31, 8.644, 14.159], [2.202, 4.712, 15.298], [1.644, 8.901, 20.928], [5.563, 7.094, 17.152]]}, "run_times": ["melt and quench of 2 cells with the learned potential PET-MAD, 64 runs (180 atoms): 2,666 to 7,675 s each on 4 vCPUs (AMD EPYC, Intel Xeon).", "r²SCAN relaxation, 128 runs (180 atoms): 144 to 955 s each on 16 vCPUs (AMD EPYC, Intel Xeon).", "HSE06 single point, 4 runs (180 atoms): 532 to 933 s each on 16 vCPUs (AMD EPYC)."]}